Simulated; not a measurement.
{"formula": "Zr5Co2", "space_group": "C2/c", "property": "Bader charges", "method": {"name": "r²SCAN, with Bader's analysis of the density", "program": "our DFT code", "known_error": "In our tests on over 100 crystals, our DFT code's and VASP's mean charges of an element differed by 0.01 e in the median, and by about 0.3 e at most, in perchlorates, where our DFT code's match a calculation with all the electrons."}, "notes": ["Sites are numbered by element in the order of the structure's list, and are given only where an element's atoms differ by 0.05 e or more.", "A Bader charge is not an oxidation state: in a salt it's usually smaller, and in an alloy it also counts how the atoms share the space.", "Our own script averages the atoms' charges, and gives any maximum of the density on a bond between two like atoms of a non-metal or metalloid to those atoms.", "Electrons between the atoms, as in an electride, count as an atom's unless the density has a maximum there.", "The remaining notes are on the crystal's structure and ground state.", "r²SCAN puts the magnetic metals Cr, Fe and Co too low in energy beside many of their compounds, so one that has been made can seem unstable, most of all where that element is among its competing phases."], "values": {"mean_charges_e": {"Zr": 0.92, "Co": -2.29}, "charges_of_unlike_sites_e": {"Zr1": 1.07, "Zr2": 0.96, "Zr3": 0.8}, "mean_basin_volumes_Å3": {"Zr": 18.5, "Co": 22.8}}, "structure": {"cell": {"a": 15.144, "b": 5.86, "c": 6.254, "beta": 95.36}, "sites": [["Zr", "4e", 0, 0.0673, 0.25], ["Zr", "8f", 0.0949, 0.3945, 0.9232], ["Zr", "8f", 0.217, 0.0686, 0.3094], ["Co", "8f", 0.1091, 0.1995, 0.5703]], "relaxed_in": "r²SCAN", "starting_structure": "a calculated one from the Alexandria database"}, "ground_state": {"method": "r²SCAN", "program": "our DFT code", "energy_above_hull_meV_per_atom": 54, "magnetic_order": "none"}, "run_times": {"this_property": ["Our DFT code, r²SCAN single point with Bader charges (14 atoms, 384 k-points): 80 s on 16 vCPUs (Intel Xeon)."]}}